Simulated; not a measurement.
{"formula": "RuIrPd", "space_group": "P3m1", "property": "Mössbauer parameters", "of": {"nucleus": "193Ir"}, "method": {"name": "r²SCAN", "program": "dft", "known_error": "These runs use's own PAW data, which differ from the ground state's."}, "notes": ["Spin–orbit coupling is left out, which can move the gradients at and beside Ir. In our tests it moved some heavy elements' by next to nothing, and Bi's in Bi₂Se₃ by over half."], "values": {"sites": {"Ir1": {"isomer_shift_mm_per_s": 0.46, "quadrupole_splitting_mm_per_s": 1.21, "Vzz_1e21_V_per_m2": 7.88, "asymmetry": 0, "Vzz_axis": "along c"}, "Ir2": {"isomer_shift_mm_per_s": 0.37, "quadrupole_splitting_mm_per_s": 0.57, "Vzz_1e21_V_per_m2": 3.69, "asymmetry": 0, "Vzz_axis": "along c"}}, "mean_isomer_shift_mm_per_s": 0.42}, "structure": {"cell": {"a": 2.715, "c": 13.328}, "sites": [["Ru", "1a", 0, 0, 0], ["Ru", "1b", "1/3", "2/3", 0.16], ["Ir", "1a", 0, 0, 0.319], ["Ir", "1c", "2/3", "1/3", 0.838], ["Pd", "1b", "1/3", "2/3", 0.6653], ["Pd", "1c", "2/3", "1/3", 0.4906]], "relaxed_in": "r²SCAN", "starting_structure": "a calculated one from the Alexandria database"}, "ground_state": {"method": "r²SCAN", "program": "dft", "energy_above_hull_meV_per_atom": 51, "magnetic_order": "none"}, "notes_on_the_results": {"notes": ["The parameters are for atoms at rest. Velocities are for the γ ray of 73 keV. The splitting has the sign of eQVzz, for the ground level's tabulated quadrupole moment Q of +751 mb (Stone, IAEA, INDC(NDS)-0833, 2021). A site's number counts its element's sites in the structure's order.", "By Löwdin's projections in the DFT code, Ir1's d orbitals hold 7.84 electrons, and dxy + dx²−y² − (dxz + dyz)/2 − dz² is +0.01, with z along the axis of Vzz; Ir2's d orbitals hold 7.86 electrons, and dxy + dx²−y² − (dxz + dyz)/2 − dz² is −0.09, with z along the axis of Vzz. These counts move charge from anions to cations, so they compare only between sites with like neighbours, and to about 0.03 electron. A positive imbalance makes Vzz more positive, but uneven p orbitals, which aren't counted, often outweigh it.", "The isomer shift is against Ir metal, from the density at the nucleus by a straight line that is fitted to the measured shifts of 7 sites. So few sites make the known error itself unsure, and five of them are complex ions, which we calculated in salts of our own choice."]}, "run_times": {"this_property": ["r²SCAN single point with electric field gradients (6 atoms, 4,500 k-points): 53 s on 4 vCPUs (Intel Xeon).", "r²SCAN single point with electric field gradients on a coarser k-mesh as a check (6 atoms, 2,304 k-points): 61 s on 4 vCPUs (Intel Xeon).", "r²SCAN single point (6 atoms, 972 k-points): 21 s on 4 vCPUs (AMD EPYC).", "Together these used 9.0 vCPU-minutes."]}}